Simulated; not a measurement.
{"formula": "Ra6Se5S", "space_group": "C2/m", "property": "electric field gradients and quadrupole couplings", "method": {"name": "r²SCAN+rVV10", "program": "dft", "known_error": "In our tests on 74 crystals, 83 quadrupole couplings of various elements lay typically 10% from the measured ones, and within 25% four times in five, though small ones can be far off."}, "notes": ["The gradients are for atoms at rest. Vzz is the tensor's principal value of largest size. A coupling is the size of eQVzz/h, for the isotope's tabulated quadrupole moment Q (Stone, IAEA, INDC(NDS)-0833, 2021). A site's number counts its element's sites in the structure's order.", "We haven't compared a gradient at Ra1 and Ra2 with measurement, so the known error doesn't cover it.", "The values leave out spin–orbit coupling.", "The remaining notes are on the crystal's structure and ground state.", "Nearly all the compounds of Ra from which the hull is built are copies of like elements' compounds, so a missing competing phase is likelier than usual.", "The gap in r²SCAN+rVV10 is typically 20 to 30% too narrow, by our tests.", "With spin–orbit coupling a gap in r²SCAN+rVV10 is usually too narrow, so it needn't be nearer the real one than the gap without."], "caution": "Some of these results are doubtful; see the notes after them.", "values": {"sites": {"Ra1": {"Vzz_1e21_V_per_m2": 1.56, "asymmetry": 0.51}, "Ra2": {"Vzz_1e21_V_per_m2": 1.54, "asymmetry": 0.27}, "Se1": {"Vzz_1e21_V_per_m2": 0.97, "asymmetry": 0.85}, "Se2": {"Vzz_1e21_V_per_m2": -0.57, "asymmetry": 0.02}, "Se3": {"Vzz_1e21_V_per_m2": -0.39, "asymmetry": 0.0}, "S": {"Vzz_1e21_V_per_m2": 0.035, "asymmetry": 0.1, "Vzz_axis": "at 51° to its shortest bond (to Ra)", "isotope": "33S", "quadrupole_coupling_size_MHz": 0.059, "highest_NQR_line_MHz": 0.03}}}, "structure": {"cell": {"a": 8.29, "b": 14.359, "c": 8.289, "beta": 109.48}, "sites": [["Ra", "4i", 0.2544, 0, 0.7467], ["Ra", "8j", 0.2465, 0.336, 0.7475], ["Se", "2a", 0, 0, 0], ["Se", "4g", 0, 0.3322, 0], ["Se", "4h", 0, 0.1665, 0.5], ["S", "2d", 0, 0.5, 0.5]], "relaxed_in": "r²SCAN+rVV10", "starting_structure": "a guess, made by putting other elements into another crystal's structure, with its cell estimated from like compounds, by learned potentials and a fit to DFT's volumes"}, "ground_state": {"method": "r²SCAN+rVV10", "program": "dft", "energy_above_hull_meV_per_atom": 3, "magnetic_order": "none"}, "notes_on_the_results": {"notes": ["By Löwdin's projections, S's p orbital along the axis of Vzz holds 1.61 electrons, and the two across it 1.62 each on average. These counts move charge from anions to cations, so they compare only between sites with like neighbours, and to about 0.03 electron. In our tests an imbalance of under 0.2 electron followed the gradient poorly.", "Where the asymmetry is near 1, Vzz's sign and axis say little."]}, "run_times": {"this_property": ["r²SCAN+rVV10 single point with electric field gradients (12 atoms, 100 k-points): 23 s on 16 vCPUs (Intel Xeon).", "r²SCAN+rVV10 single point (12 atoms, 100 k-points): 29 s on 16 vCPUs (Intel Xeon).", "Together these used 14 vCPU-minutes."]}}